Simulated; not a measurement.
{"formula": "FeI2", "space_group": "P-3m1", "property": "relaxed structure and ground state", "method": {"name": "PBEsol", "program": "VASP 6.6.1", "in_general": "The crystal is relaxed with density functional theory in VASP, a plane-wave PAW code, using PBEsol, a GGA functional, with spin. DFT starts from a learned potential's guess (PET-MAD or PET-OMat) where that lies near the starting structure, and from the starting structure too where the guess goes far. A few collinear magnetic orders are tried wherever a moment survives, and the relaxation keeps the starting symmetry unless such an order lowers it. All this is at 0 K, for perfectly ordered crystals, without zero-point energy, spin–orbit coupling, a Hubbard U or long-range dispersion forces. VASP gives the energies, forces and stresses, and our own optimiser moves the atoms and the cell, with the stress corrected for the finite cutoff.", "caveats": ["The ground state's runs didn't search the filling of the open d or f shell, so a state of lower energy, perhaps with a gap, may have been missed."]}, "caution": "Some of these results are doubtful; see the notes after them.", "structure": {"cell": {"a": 3.902, "c": 6.7}, "sites": [["Fe", "1a", 0, 0, 0], ["I", "2d", "1/3", "2/3", 0.2394]], "relaxed_in": "PBEsol", "starting_structure": "a calculated one from the Materials Project", "before_relaxation": {"space_group": "P-3m1", "cell": {"a": 4.038, "c": 7.041}, "sites": [["Fe", "1a", 0, 0, 0], ["I", "2d", "1/3", "2/3", 0.2272]]}}, "values": {"volume_Å3_per_atom": 29.44, "density_g_per_cm3": 5.82, "formation_energy_eV_per_atom": -0.034, "band_gap_eV": 0.0, "magnetic_order": "antiferromagnetic", "net_spin_moment_μB_per_formula_unit": 0.0, "largest_atomic_spin_moment_μB": 3.37}, "measured": ["Measured at an unlisted temperature: a = 4.040 Å and c = 6.750 Å (Wyckoff, Crystal Structures, volume 1, 1963; COD 9009103). The relaxed volume is 7.4% smaller. Only the cell is compared, since that entry's coordinates are uncertain."], "notes_on_the_results": {"notes": ["Relaxed FeI₂: space group P-3m1, 3 atoms in the primitive cell, 29.44 Å³ per atom, 5.82 g/cm³", "Neighbours: Fe has 6 I at 2.77 Å [FeI₆ octahedron]. I has 3 Fe at 2.77 Å. The shortest Fe–Fe distance is 3.90 Å.", "The strongest bonds, judged by their lengths, form layers, and the shortest contact between those is I–I at 4.16 Å.", "Formation energy: −0.034 eV per atom, from hcp Fe (space group P6_3/mmc, antiferromagnetic in PBEsol, unlike the real metal; PBEsol puts this form 36 meV per atom lower than bcc Fe) and solid I₂ (space group Cmce).", "Magnetism: antiferromagnetic, with no net moment. Spins are parallel out to 3.90 Å, and opposed in all of the Fe–Fe pairs at 6.70 Å and in none at 6.76 Å. The spins form alternating (001) layers, 6.7 Å apart. The moments within atomic spheres, whose radii are about 0.4 of each atom's shortest bond and so grow with it, are Fe ±3.37, I ±0.16 μB.", "This is the lowest state found from 11 collinear starts. On the structure relaxed from parallel spins, rougher runs with fewer k-points give the states these energies in meV per Fe, by the share of Fe–Fe pairs that are opposed: this order (none at 3.91 Å, none at 6.77 Å and all at 6.85 Å), −11.7; parallel, 0; 2/3 at 3.91 Å, 2/3 at 6.77 Å and none at 6.85 Å, +37; 2/3 at 3.91 Å, 2/3 at 6.77 Å and all at 6.85 Å, +39. With each relaxed and with the full k-points, this state lies 11.9 meV per Fe below parallel spins. The list leaves out further states, from +44 up.", "The Fe ions lie on a symmetry axis with their d level partly filled. Uniform strains that split it led to no clearly lower state, but no run started from a Jahn–Teller distortion that alternates from ion to ion. So PBEsol could have missed a gap that needs such a distortion, or an order of the orbitals or charges.", "Band gap (PBEsol): none, so it is a metal. The density of states at the Fermi level, averaged over about 0.1 eV, is 0.77 per eV per atom."]}, "run_times": {"this_calculation": ["VASP, PBEsol single point, 17 runs (light settings): from 14 s (3 atoms, 196 k-points) to 2.4 min (12 atoms, 48 k-points, spin-polarised) on 16 vCPUs, summing to 14 min.", "The learned potential PET-OMat, finite-difference Hessian to precondition DFT's relaxation, 8 runs: from 8 s to 11 s (both of those: 6 atoms) on 4 vCPUs (AMD EPYC), summing to 78 s.", "VASP, PBEsol relaxation, 8 runs: from 21 s (3 atoms, 144 k-points, 3 steps) to 12 min (6 atoms, 108 k-points, spin-polarised, 8 steps) on 16 vCPUs, summing to 35 min.", "VASP, PBEsol single point with band energies (6 atoms, 300 k-points, bands at 95 k-points, spin-polarised): 1.9 min on 16 vCPUs (AMD EPYC).", "Together these used 14 vCPU-hours."]}}